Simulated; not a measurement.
{"series": "dissociative adsorption, as the site changes (reaction: P(SiH₃)₃(g) → P(SiH₃)₂* + SiH₃*; crystal: Si; face: (001)-2×1; cover of the other sites: H)", "what_changes": "the site", "about": "These values are gathered from the members' own records, and the series may have further members that aren't given here. A pair of members is compared in the methods that have both. The methods disagree on it if two put it in opposite orders, each by more than any stated margin, and it's otherwise too close to tell if one is within that margin. Signs are counted likewise. A percentage is null where the mean size is within the margin. Agreement between methods doesn't show that they're right.", "quantities": [{"quantity": "the barrier from the lowest earlier minimum on the surface to the saddle, in eV", "methods_and_checks": [{"for": ["at neighbouring atoms of two dimers in one row (bare Si and bare Si)"], "about": "Plane-wave PAW DFT on slabs in the DFT code, with no zero-point terms. A learned potential proposed the structures, r²SCAN+rVV10 converged them, and any other method is a single point on those. This sort of step missed our check against measurements. Against 3 measured activation energies of hydrides' and HCl's sticking on Si(001) and Ge(001), with zero-point terms added and the lowest of our mechanisms for each, r²SCAN+rVV10 was off by 0.33 eV on average (98% of their mean size), and too low in each. On the same structures the error was 0.26 eV (77%) in HSE06-D3(BJ), 0.21 eV (62%) in rev-vdW-DF2, 0.19 eV (57%) in RPBE. An apparent activation energy of sticking is only a rough measure of the saddle's energy from the gas. RPBE has no dispersion term, so can put a state that dispersion binds, as it does a large adsorbed molecule, far too high. The methods' agreement is therefore also counted without it."}, {"for": ["at the two atoms of one dimer (bare Si and bare Si)"], "about": "Plane-wave PAW DFT on slabs in the DFT code, with no zero-point terms. A learned potential proposed the structures, r²SCAN+rVV10 converged them, and any other method is a single point on those. This sort of step missed our check against measurements. Against 3 measured activation energies of hydrides' and HCl's sticking on Si(001) and Ge(001), with zero-point terms added and the lowest of our mechanisms for each, r²SCAN+rVV10 was off by 0.33 eV on average (98% of their mean size), and too low in each. On the same structures the error was 0.26 eV (77%) in HSE06-D3(BJ), 0.21 eV (62%) in rev-vdW-DF2, 0.19 eV (57%) in RPBE. An apparent activation energy of sticking is only a rough measure of the saddle's energy from the gas. RPBE has no dispersion term, so can put a state that dispersion binds, as it does a large adsorbed molecule, far too high. The methods' agreement is therefore also counted without it. A value “on a cluster” is a hybrid's on the slab, corrected to the named method on a cluster that is cut from it, and so isn't independent of that hybrid's."}], "members": [{"member": "at neighbouring atoms of two dimers in one row (bare Si and bare Si)", "note": "Its own record lists a doubt.", "r²SCAN+rVV10": 0.09, "HSE06-D3(BJ)": 0.12, "rev-vdW-DF2": 0.13, "RPBE": 0.16, "ωB97M-V": 0.22}, {"member": "at the two atoms of one dimer (bare Si and bare Si)", "r²SCAN+rVV10": 0.25, "HSE06-D3(BJ)": 0.32, "rev-vdW-DF2": 0.29, "RPBE": 0.15, "ωB97M-V on a cluster": 0.47}], "agreement": {"margin": 0.03, "all methods but RPBE and ωB97M-V on a cluster": {"on_each_member's_sign": {"agree": 2, "disagree": 0}, "on_each_pair's_order": {"agree": 1, "disagree": 0}}, "all methods": {"on_each_member's_sign": {"agree": 2, "disagree": 0}, "on_each_pair's_order": {"agree": 0, "disagree": 0, "too_close_to_tell": 1}}, "HSE06-D3(BJ) against r²SCAN+rVV10": {"on_each_member's_sign": {"agree": 2, "disagree": 0}, "on_each_pair's_order": {"agree": 1, "disagree": 0}, "mean_difference": 0.05, "mean_absolute_difference_as_percent_of_the_mean_size": 29.4, "mean_absolute_difference_in_changes_between_members_as_percent_of_their_mean_size": 25.0}, "rev-vdW-DF2 against r²SCAN+rVV10": {"on_each_member's_sign": {"agree": 2, "disagree": 0}, "on_each_pair's_order": {"agree": 1, "disagree": 0}, "mean_difference": 0.04, "mean_absolute_difference_as_percent_of_the_mean_size": 23.5, "mean_absolute_difference_in_changes_between_members_as_percent_of_their_mean_size": 0.0}, "RPBE against r²SCAN+rVV10": {"on_each_member's_sign": {"agree": 2, "disagree": 0}, "on_each_pair's_order": {"agree": 0, "disagree": 0, "too_close_to_tell": 1}, "mean_difference": -0.015, "mean_absolute_difference_as_percent_of_the_mean_size": 50.0, "mean_absolute_difference_in_changes_between_members_as_percent_of_their_mean_size": 106.2}}}, {"quantity": "the largest rise on the whole way from the reactants to the products, any desorption included, in eV", "methods_and_checks": [{"for": ["at neighbouring atoms of two dimers in one row (bare Si and bare Si)"], "about": "Plane-wave PAW DFT on slabs in the DFT code, with no zero-point terms. A learned potential proposed the structures, r²SCAN+rVV10 converged them, and any other method is a single point on those. This sort of step missed our check against measurements. Against 3 measured activation energies of hydrides' and HCl's sticking on Si(001) and Ge(001), with zero-point terms added and the lowest of our mechanisms for each, r²SCAN+rVV10 was off by 0.33 eV on average (98% of their mean size), and too low in each. On the same structures the error was 0.26 eV (77%) in HSE06-D3(BJ), 0.21 eV (62%) in rev-vdW-DF2, 0.19 eV (57%) in RPBE. An apparent activation energy of sticking is only a rough measure of the saddle's energy from the gas. RPBE has no dispersion term, so can put a state that dispersion binds, as it does a large adsorbed molecule, far too high. The methods' agreement is therefore also counted without it."}, {"for": ["at the two atoms of one dimer (bare Si and bare Si)"], "about": "Plane-wave PAW DFT on slabs in the DFT code, with no zero-point terms. A learned potential proposed the structures, r²SCAN+rVV10 converged them, and any other method is a single point on those. This sort of step missed our check against measurements. Against 3 measured activation energies of hydrides' and HCl's sticking on Si(001) and Ge(001), with zero-point terms added and the lowest of our mechanisms for each, r²SCAN+rVV10 was off by 0.33 eV on average (98% of their mean size), and too low in each. On the same structures the error was 0.26 eV (77%) in HSE06-D3(BJ), 0.21 eV (62%) in rev-vdW-DF2, 0.19 eV (57%) in RPBE. An apparent activation energy of sticking is only a rough measure of the saddle's energy from the gas. RPBE has no dispersion term, so can put a state that dispersion binds, as it does a large adsorbed molecule, far too high. The methods' agreement is therefore also counted without it. A value “on a cluster” is a hybrid's on the slab, corrected to the named method on a cluster that is cut from it, and so isn't independent of that hybrid's."}], "members": [{"member": "at neighbouring atoms of two dimers in one row (bare Si and bare Si)", "note": "Its own record lists a doubt.", "r²SCAN+rVV10": 0.09, "HSE06-D3(BJ)": 0.12, "rev-vdW-DF2": 0.13, "RPBE": 0.16, "ωB97M-V": 0.22}, {"member": "at the two atoms of one dimer (bare Si and bare Si)", "r²SCAN+rVV10": 0.25, "HSE06-D3(BJ)": 0.32, "rev-vdW-DF2": 0.29, "RPBE": 0.15, "ωB97M-V on a cluster": 0.47}], "agreement": {"margin": 0.03, "all methods but RPBE and ωB97M-V on a cluster": {"on_each_member's_sign": {"agree": 2, "disagree": 0}, "on_each_pair's_order": {"agree": 1, "disagree": 0}}, "all methods": {"on_each_member's_sign": {"agree": 2, "disagree": 0}, "on_each_pair's_order": {"agree": 0, "disagree": 0, "too_close_to_tell": 1}}, "HSE06-D3(BJ) against r²SCAN+rVV10": {"on_each_member's_sign": {"agree": 2, "disagree": 0}, "on_each_pair's_order": {"agree": 1, "disagree": 0}, "mean_difference": 0.05, "mean_absolute_difference_as_percent_of_the_mean_size": 29.4, "mean_absolute_difference_in_changes_between_members_as_percent_of_their_mean_size": 25.0}, "rev-vdW-DF2 against r²SCAN+rVV10": {"on_each_member's_sign": {"agree": 2, "disagree": 0}, "on_each_pair's_order": {"agree": 1, "disagree": 0}, "mean_difference": 0.04, "mean_absolute_difference_as_percent_of_the_mean_size": 23.5, "mean_absolute_difference_in_changes_between_members_as_percent_of_their_mean_size": 0.0}, "RPBE against r²SCAN+rVV10": {"on_each_member's_sign": {"agree": 2, "disagree": 0}, "on_each_pair's_order": {"agree": 0, "disagree": 0, "too_close_to_tell": 1}, "mean_difference": -0.015, "mean_absolute_difference_as_percent_of_the_mean_size": 50.0, "mean_absolute_difference_in_changes_between_members_as_percent_of_their_mean_size": 106.2}}}, {"quantity": "the saddle's energy from the gas, in eV", "methods_and_checks": [{"for": ["at neighbouring atoms of two dimers in one row (bare Si and bare Si)"], "about": "Plane-wave PAW DFT on slabs in the DFT code, with no zero-point terms. A learned potential proposed the structures, r²SCAN+rVV10 converged them, and any other method is a single point on those. This sort of step missed our check against measurements. Against 3 measured activation energies of hydrides' and HCl's sticking on Si(001) and Ge(001), with zero-point terms added and the lowest of our mechanisms for each, r²SCAN+rVV10 was off by 0.33 eV on average (98% of their mean size), and too low in each. On the same structures the error was 0.26 eV (77%) in HSE06-D3(BJ), 0.21 eV (62%) in rev-vdW-DF2, 0.19 eV (57%) in RPBE. An apparent activation energy of sticking is only a rough measure of the saddle's energy from the gas. RPBE has no dispersion term, so can put a state that dispersion binds, as it does a large adsorbed molecule, far too high. The methods' agreement is therefore also counted without it."}, {"for": ["at the two atoms of one dimer (bare Si and bare Si)"], "about": "Plane-wave PAW DFT on slabs in the DFT code, with no zero-point terms. A learned potential proposed the structures, r²SCAN+rVV10 converged them, and any other method is a single point on those. This sort of step missed our check against measurements. Against 3 measured activation energies of hydrides' and HCl's sticking on Si(001) and Ge(001), with zero-point terms added and the lowest of our mechanisms for each, r²SCAN+rVV10 was off by 0.33 eV on average (98% of their mean size), and too low in each. On the same structures the error was 0.26 eV (77%) in HSE06-D3(BJ), 0.21 eV (62%) in rev-vdW-DF2, 0.19 eV (57%) in RPBE. An apparent activation energy of sticking is only a rough measure of the saddle's energy from the gas. RPBE has no dispersion term, so can put a state that dispersion binds, as it does a large adsorbed molecule, far too high. The methods' agreement is therefore also counted without it. A value “on a cluster” is a hybrid's on the slab, corrected to the named method on a cluster that is cut from it, and so isn't independent of that hybrid's."}], "members": [{"member": "at neighbouring atoms of two dimers in one row (bare Si and bare Si)", "note": "Its own record lists a doubt.", "r²SCAN+rVV10": -1.32, "HSE06-D3(BJ)": -1.74, "rev-vdW-DF2": -1.45, "RPBE": -0.22, "ωB97M-V": -1.61}, {"member": "at the two atoms of one dimer (bare Si and bare Si)", "r²SCAN+rVV10": -1.15, "HSE06-D3(BJ)": -1.47, "rev-vdW-DF2": -1.09, "RPBE": -0.1, "ωB97M-V on a cluster": -1.14}], "agreement": {"margin": 0.03, "all methods but RPBE and ωB97M-V on a cluster": {"on_each_member's_sign": {"agree": 2, "disagree": 0}, "on_each_pair's_order": {"agree": 1, "disagree": 0}}, "all methods": {"on_each_member's_sign": {"agree": 2, "disagree": 0}, "on_each_pair's_order": {"agree": 1, "disagree": 0}}, "HSE06-D3(BJ) against r²SCAN+rVV10": {"on_each_member's_sign": {"agree": 2, "disagree": 0}, "on_each_pair's_order": {"agree": 1, "disagree": 0}, "mean_difference": -0.37, "mean_absolute_difference_as_percent_of_the_mean_size": 30.0, "mean_absolute_difference_in_changes_between_members_as_percent_of_their_mean_size": 58.8}, "rev-vdW-DF2 against r²SCAN+rVV10": {"on_each_member's_sign": {"agree": 2, "disagree": 0}, "on_each_pair's_order": {"agree": 1, "disagree": 0}, "mean_difference": -0.035, "mean_absolute_difference_as_percent_of_the_mean_size": 7.7, "mean_absolute_difference_in_changes_between_members_as_percent_of_their_mean_size": 111.8}, "RPBE against r²SCAN+rVV10": {"on_each_member's_sign": {"agree": 2, "disagree": 0}, "on_each_pair's_order": {"agree": 1, "disagree": 0}, "mean_difference": 1.07, "mean_absolute_difference_as_percent_of_the_mean_size": 87.0, "mean_absolute_difference_in_changes_between_members_as_percent_of_their_mean_size": 29.4}}}, {"quantity": "the adsorption energy, in eV", "methods_and_checks": [{"for": ["at neighbouring atoms of two dimers in one row (bare Si and bare Si)"], "about": "Plane-wave PAW DFT on slabs in the DFT code, with no zero-point terms. A learned potential proposed the structures, r²SCAN+rVV10 converged them, and any other method is a single point on those. This sort of step missed our check against measurements. Against 3 measured activation energies of hydrides' and HCl's sticking on Si(001) and Ge(001), with zero-point terms added and the lowest of our mechanisms for each, r²SCAN+rVV10 was off by 0.33 eV on average (98% of their mean size), and too low in each. On the same structures the error was 0.26 eV (77%) in HSE06-D3(BJ), 0.21 eV (62%) in rev-vdW-DF2, 0.19 eV (57%) in RPBE. An apparent activation energy of sticking is only a rough measure of the saddle's energy from the gas. RPBE has no dispersion term, so can put a state that dispersion binds, as it does a large adsorbed molecule, far too high. The methods' agreement is therefore also counted without it."}, {"for": ["at the two atoms of one dimer (bare Si and bare Si)"], "about": "Plane-wave PAW DFT on slabs in the DFT code, with no zero-point terms. A learned potential proposed the structures, r²SCAN+rVV10 converged them, and any other method is a single point on those. This sort of step missed our check against measurements. Against 3 measured activation energies of hydrides' and HCl's sticking on Si(001) and Ge(001), with zero-point terms added and the lowest of our mechanisms for each, r²SCAN+rVV10 was off by 0.33 eV on average (98% of their mean size), and too low in each. On the same structures the error was 0.26 eV (77%) in HSE06-D3(BJ), 0.21 eV (62%) in rev-vdW-DF2, 0.19 eV (57%) in RPBE. An apparent activation energy of sticking is only a rough measure of the saddle's energy from the gas. RPBE has no dispersion term, so can put a state that dispersion binds, as it does a large adsorbed molecule, far too high. The methods' agreement is therefore also counted without it. A value “on a cluster” is a hybrid's on the slab, corrected to the named method on a cluster that is cut from it, and so isn't independent of that hybrid's."}], "members": [{"member": "at neighbouring atoms of two dimers in one row (bare Si and bare Si)", "note": "Its own record lists a doubt.", "r²SCAN+rVV10": -1.41, "HSE06-D3(BJ)": -1.86, "rev-vdW-DF2": -1.58, "RPBE": -0.39, "ωB97M-V": -1.83}, {"member": "at the two atoms of one dimer (bare Si and bare Si)", "r²SCAN+rVV10": -1.4, "HSE06-D3(BJ)": -1.8, "rev-vdW-DF2": -1.38, "RPBE": -0.25, "ωB97M-V on a cluster": -1.61}], "agreement": {"margin": 0.03, "all methods but RPBE and ωB97M-V on a cluster": {"on_each_member's_sign": {"agree": 2, "disagree": 0}, "on_each_pair's_order": {"agree": 0, "disagree": 0, "too_close_to_tell": 1}}, "all methods": {"on_each_member's_sign": {"agree": 2, "disagree": 0}, "on_each_pair's_order": {"agree": 0, "disagree": 0, "too_close_to_tell": 1}}, "HSE06-D3(BJ) against r²SCAN+rVV10": {"on_each_member's_sign": {"agree": 2, "disagree": 0}, "on_each_pair's_order": {"agree": 0, "disagree": 0, "too_close_to_tell": 1}, "mean_difference": -0.425, "mean_absolute_difference_as_percent_of_the_mean_size": 30.2, "mean_absolute_difference_in_changes_between_members_as_percent_of_their_mean_size": null}, "rev-vdW-DF2 against r²SCAN+rVV10": {"on_each_member's_sign": {"agree": 2, "disagree": 0}, "on_each_pair's_order": {"agree": 0, "disagree": 0, "too_close_to_tell": 1}, "mean_difference": -0.075, "mean_absolute_difference_as_percent_of_the_mean_size": 6.8, "mean_absolute_difference_in_changes_between_members_as_percent_of_their_mean_size": null}, "RPBE against r²SCAN+rVV10": {"on_each_member's_sign": {"agree": 2, "disagree": 0}, "on_each_pair's_order": {"agree": 0, "disagree": 0, "too_close_to_tell": 1}, "mean_difference": 1.08, "mean_absolute_difference_as_percent_of_the_mean_size": 77.2, "mean_absolute_difference_in_changes_between_members_as_percent_of_their_mean_size": null}}}, {"quantity": "the reaction energy, in eV", "methods_and_checks": [{"for": ["at neighbouring atoms of two dimers in one row (bare Si and bare Si)"], "about": "Plane-wave PAW DFT on slabs in the DFT code, with no zero-point terms. A learned potential proposed the structures, r²SCAN+rVV10 converged them, and any other method is a single point on those. This sort of step missed our check against measurements. Against 3 measured activation energies of hydrides' and HCl's sticking on Si(001) and Ge(001), with zero-point terms added and the lowest of our mechanisms for each, r²SCAN+rVV10 was off by 0.33 eV on average (98% of their mean size), and too low in each. On the same structures the error was 0.26 eV (77%) in HSE06-D3(BJ), 0.21 eV (62%) in rev-vdW-DF2, 0.19 eV (57%) in RPBE. An apparent activation energy of sticking is only a rough measure of the saddle's energy from the gas. RPBE has no dispersion term, so can put a state that dispersion binds, as it does a large adsorbed molecule, far too high. The methods' agreement is therefore also counted without it."}, {"for": ["at the two atoms of one dimer (bare Si and bare Si)"], "about": "Plane-wave PAW DFT on slabs in the DFT code, with no zero-point terms. A learned potential proposed the structures, r²SCAN+rVV10 converged them, and any other method is a single point on those. This sort of step missed our check against measurements. Against 3 measured activation energies of hydrides' and HCl's sticking on Si(001) and Ge(001), with zero-point terms added and the lowest of our mechanisms for each, r²SCAN+rVV10 was off by 0.33 eV on average (98% of their mean size), and too low in each. On the same structures the error was 0.26 eV (77%) in HSE06-D3(BJ), 0.21 eV (62%) in rev-vdW-DF2, 0.19 eV (57%) in RPBE. An apparent activation energy of sticking is only a rough measure of the saddle's energy from the gas. RPBE has no dispersion term, so can put a state that dispersion binds, as it does a large adsorbed molecule, far too high. The methods' agreement is therefore also counted without it. A value “on a cluster” is a hybrid's on the slab, corrected to the named method on a cluster that is cut from it, and so isn't independent of that hybrid's."}], "members": [{"member": "at neighbouring atoms of two dimers in one row (bare Si and bare Si)", "note": "Its own record lists a doubt.", "r²SCAN+rVV10": -2.78, "HSE06-D3(BJ)": -3.18, "rev-vdW-DF2": -2.83, "RPBE": -1.74, "ωB97M-V": -3.25}, {"member": "at the two atoms of one dimer (bare Si and bare Si)", "r²SCAN+rVV10": -2.65, "HSE06-D3(BJ)": -3.01, "rev-vdW-DF2": -2.51, "RPBE": -1.41, "ωB97M-V on a cluster": -2.87}], "agreement": {"margin": 0.03, "all methods but RPBE and ωB97M-V on a cluster": {"on_each_member's_sign": {"agree": 2, "disagree": 0}, "on_each_pair's_order": {"agree": 1, "disagree": 0}}, "all methods": {"on_each_member's_sign": {"agree": 2, "disagree": 0}, "on_each_pair's_order": {"agree": 1, "disagree": 0}}, "HSE06-D3(BJ) against r²SCAN+rVV10": {"on_each_member's_sign": {"agree": 2, "disagree": 0}, "on_each_pair's_order": {"agree": 1, "disagree": 0}, "mean_difference": -0.38, "mean_absolute_difference_as_percent_of_the_mean_size": 14.0, "mean_absolute_difference_in_changes_between_members_as_percent_of_their_mean_size": 30.8}, "rev-vdW-DF2 against r²SCAN+rVV10": {"on_each_member's_sign": {"agree": 2, "disagree": 0}, "on_each_pair's_order": {"agree": 1, "disagree": 0}, "mean_difference": 0.045, "mean_absolute_difference_as_percent_of_the_mean_size": 3.5, "mean_absolute_difference_in_changes_between_members_as_percent_of_their_mean_size": 146.2}, "RPBE against r²SCAN+rVV10": {"on_each_member's_sign": {"agree": 2, "disagree": 0}, "on_each_pair's_order": {"agree": 1, "disagree": 0}, "mean_difference": 1.14, "mean_absolute_difference_as_percent_of_the_mean_size": 42.0, "mean_absolute_difference_in_changes_between_members_as_percent_of_their_mean_size": 153.8}}}]}